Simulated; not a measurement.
{"material": "TiAl on F-terminated diamond(110)", "family": "contacts to diamond", "design": {"semiconductor": "diamond", "face": "(110)", "contact": "TiAl", "termination": "F"}, "name": "TiAl on F-terminated diamond(110)", "semiconductor": "diamond", "semiconductor_face": "(110)", "contact": "TiAl", "contact_structure": "L1₀", "contact_space_group": "P4/mmm", "spin": "none, so any magnetic order is left out", "terminating_element": "F", "segregated_element": null, "method": "Periodic cells of alternating semiconductor and contact, each with two interfaces and its own orientation of the contact, which takes the strain. The learned potential PET-MAD chose each cell's endings and arrangement. Our DFT code then relaxed all but the semiconductor's middle in r²SCAN (PAW, 480 eV). That build's own runs of the bulk crystals set its energies and levels against tables of the crystals' lattices, energies of formation and HSE06 band edges. Those tables and the comparison with measurements were made beforehand, with older builds of our DFT code. A barrier joins r²SCAN's Fermi level to the bulk's HSE06 band edges through the electrostatic potential in that middle, with spin–orbit coupling in the valence edge. It and the interface energy are means of the cell's two interfaces. The interface energy is against the bulk semiconductor and the strained contact, whose strain energy is the learned potential's, at the chemical potentials given, which are in the middle of any range that is left free, and against the pure element for any added atoms. That with no reservoir has each cell at the potentials that favour it least, of those that the two crystals allow. A relaxation has settled once its forces are under 0.12 eV/Å and the next step promises under 0.03 eV, or once they are under 0.35 eV/Å and two steps have gained under 0.03 eV.", "check_against_measurements": {"summary": "This method failed its comparison with measurements on such contacts. Against published hole barriers of 38 contacts on bare or terminated diamond, it was 0.62 eV off (root mean square), and 0.31 eV too high on average. The difference between two contacts or terminations was 0.66 eV off, which ties with the 0.67 eV of predicting none. Compounds and interface energies are unchecked. That comparison came before terminated faces were made to keep their order, and a rerun of most of those cases was no better. The calculated gap is 5.30 eV, against a measured 5.47 (as quoted by Baumann and Nemanich, Journal of Applied Physics 83, 2072, 1998). So these values are this method's, and aren't known to be a real contact's.", "properties": {}}, "notes": ["the interface energy includes the added atoms' binding, against their own gas or crystal, so it can be negative", "every interface is clean and at 0 K; the search lets the outer 3 to 4 Å of each crystal mix, which for a reactive metal can take up most or all of the contact, as that may be only 11 Å thick", "the search is short and can miss the lowest arrangement, and the barriers have no image lowering or band bending", "the k-mesh is shifted to leave out the zone's centre, so states at a band's very edge aren't sampled; a negative barrier means that the Fermi level lies in the band, and its size is rough", "VASP supplied the band edges' small steps from the k-mesh to the true extrema, and the spin–orbit shift", "each face has one terminating atom for each of its outer atoms, and the search favoured arrangements that keep that layer on it under the contact"], "caution": "Some of these results are doubtful; see the notes after them.", "electron_barrier_eV": 1.54, "hole_barrier_eV": 3.76, "hse06_band_gap_eV": 5.3, "interface_energy_J_per_m2": -3.76, "interface_energy_with_no_reservoir_J_per_m2": -3.61, "values_are": "means over the cells", "cells_without_a_result": 0, "barrier_standard_error_eV": 0.72, "barrier_standard_error_is": "from these cells' scatter", "chemical_potentials_against_the_elements_eV": {"C": 0.0, "Ti": -0.45, "Al": -0.45}, "cells": [{"contact_face": "(110)", "contact_strains_percent": [3.4, 1.1], "area_angstrom2": 35.9, "formula": "C104Al12F16Ti13", "electron_barrier_eV": 2.25, "hole_barrier_eV": 3.04, "interface_energy_J_per_m2": -4.22, "k_mesh": [6, 4, 1], "largest_force_eV_per_angstrom": 0.322, "relaxation_settled": true, "thickest_mixed_layer_angstrom": 0.0, "contact_atoms": 25, "contact_atoms_over_3.6_angstrom_from_the_semiconductors": 21, "structure_from_the_learned_potential": {"lattice_angstrom": [[5.035, 0.0, 0.0], [0.0, 7.121, 0.0], [-0.025, 3.584, 32.151]], "species": ["Ti", "Ti", "Ti", "Al", "Al", "Al", "Ti", "Ti", "F", "F", "F", "F", "F", "F", "F", "F", "C", "C", "C", "C", "C", "C", "C", "C", "C", "C", "C", "C", "C", "C", "C", "C", "C", "C", "C", "C", "C", "C", "C", "C", "C", "C", "C", "C", "C", "C", "C", "C", "C", "C", "C", "C", "C", "C", "C", "C", "C", "C", "C", "C", "C", "C", "C", "C", "C", "C", "C", "C", "C", "C", "C", "C", "C", "C", "C", "C", "C", "C", "C", "C", "C", "C", "C", "C", "C", "C", "C", "C", "C", "C", "C", "C", "C", "C", "C", "C", "C", "C", "C", "C", "C", "C", "C", "C", "C", "C", "C", "C", "C", "C", "C", "C", "C", "C", "C", "C", "C", "C", "C", "C", "F", "F", "F", "F", "F", "F", "F", "F", "Ti", "Ti", "Al", "Al", "Al", "Ti", "Ti", "Ti", "Al", "Al", "Al", "Ti", "Ti", "Ti", "Al", "Al", "Al"], "cartesian_positions_angstrom": [[3.955, 2.768, -12.686], [2.343, 5.207, -12.683], [0.628, 0.428, -12.607], [3.146, 0.428, -11.333], [1.433, 2.854, -11.3], [4.865, 5.12, -11.297], [3.895, 2.797, -9.997], [2.404, 5.179, -9.994], [2.536, 6.678, -8.173], [2.517, 3.14, -8.147], [0.021, 3.142, -8.15], [3.766, 1.316, -8.156], [5.021, 6.718, -8.123], [1.248, 4.847, -8.131], [3.79, 4.845, -8.124], [1.282, 1.276, -8.108], [2.523, 6.197, -6.864], [-0.001, 6.208, -6.863], [3.781, 1.811, -6.859], [1.265, 1.807, -6.858], [5.039, 2.635, -6.848], [2.524, 2.634, -6.845], [3.781, 5.375, -6.84], [1.26, 5.382, -6.843], [2.52, 0.02, -5.675], [3.779, 0.875, -5.669], [1.259, 0.876, -5.667], [-0.003, 3.58, -5.666], [-0.0, 0.019, -5.668], [1.259, 4.432, -5.665], [3.775, 4.439, -5.661], [2.519, 3.577, -5.665], [1.257, 1.78, -4.404], [3.778, 1.783, -4.404], [-0.0, 2.669, -4.406], [1.261, 5.342, -4.404], [3.781, 5.344, -4.404], [5.039, 6.232, -4.409], [2.52, 6.232, -4.406], [2.516, 2.668, -4.404], [0.0, 0.0, -3.147], [3.777, 4.451, -3.147], [0.0, 3.561, -3.147], [3.777, 0.89, -3.147], [2.518, 0.0, -3.147], [1.259, 4.451, -3.147], [2.518, 3.561, -3.147], [1.259, 0.89, -3.147], [1.259, 1.78, -1.888], [0.0, 6.231, -1.888], [1.259, 5.341, -1.888], [0.0, 2.67, -1.888], [3.777, 1.78, -1.888], [2.518, 6.231, -1.888], [3.777, 5.341, -1.888], [2.518, 2.67, -1.888], [2.518, 3.561, -0.629], [1.259, 0.89, -0.629], [2.518, 0.0, -0.629], [1.259, 4.451, -0.629], [0.0, 3.561, -0.629], [3.777, 0.89, -0.629], [0.0, 0.0, -0.629], [3.777, 4.451, -0.629], [3.777, 5.341, 0.629], [2.518, 2.67, 0.629], [3.777, 1.78, 0.629], [2.518, 6.231, 0.629], [1.259, 5.341, 0.629], [0.0, 2.67, 0.629], [1.259, 1.78, 0.629], [0.0, 6.231, 0.629], [0.0, 0.0, 1.888], [3.777, 4.451, 1.888], [0.0, 3.561, 1.888], [3.777, 0.89, 1.888], [2.518, 0.0, 1.888], [1.259, 4.451, 1.888], [2.518, 3.561, 1.888], [1.259, 0.89, 1.888], [1.259, 1.78, 3.147], [0.0, 6.231, 3.147], [1.259, 5.341, 3.147], [0.0, 2.67, 3.147], [3.777, 1.78, 3.147], [2.518, 6.231, 3.147], [3.777, 5.341, 3.147], [2.518, 2.67, 3.147], [2.521, 0.005, 4.403], [0.003, 0.005, 4.406], [1.261, 0.892, 4.408], [2.521, 3.562, 4.406], [3.778, 4.453, 4.405], [3.779, 0.892, 4.406], [0.001, 3.567, 4.401], [1.262, 4.451, 4.405], [5.039, 6.227, 5.66], [2.52, 2.67, 5.667], [2.521, 6.231, 5.658], [1.259, 1.789, 5.662], [0.001, 2.676, 5.657], [1.263, 5.344, 5.66], [3.78, 1.787, 5.658], [3.777, 5.344, 5.663], [3.776, 0.876, 6.913], [2.52, 0.015, 6.92], [1.262, 4.443, 6.918], [1.259, 0.872, 6.918], [0.009, 3.572, 6.922], [3.784, 4.43, 6.922], [5.034, 0.015, 6.922], [2.518, 3.581, 6.93], [3.782, 1.814, 8.095], [2.521, 6.194, 8.096], [1.265, 1.819, 8.099], [1.261, 5.363, 8.119], [3.778, 5.367, 8.115], [5.037, 6.189, 8.103], [0.004, 2.644, 8.112], [2.525, 2.64, 8.118], [3.797, 1.295, 9.392], [1.273, 4.85, 9.382], [1.244, 1.3, 9.397], [5.021, 3.16, 9.37], [2.51, 6.717, 9.391], [3.772, 4.881, 9.425], [0.018, 6.706, 9.399], [2.531, 3.133, 9.42], [2.392, 1.632, 11.25], [3.882, 6.364, 11.245], [4.85, 1.573, 12.547], [1.418, 6.427, 12.549], [3.126, 4.003, 12.582], [0.609, 4.004, 13.86], [2.325, 1.663, 13.938], [3.934, 6.346, 13.937], [3.126, 4.006, 15.306], [4.829, 1.634, 15.303], [1.425, 6.378, 15.302], [3.95, 6.381, 16.7], [0.61, 4.006, 16.7], [2.305, 1.631, 16.702], [3.124, 4.009, 18.097], [4.825, 1.638, 18.1], [1.422, 6.381, 18.099]]}, "structure_relaxed_in_r2scan": {"lattice_angstrom": [[5.035, 0.0, 0.0], [0.0, 7.121, 0.0], [-0.311, 4.223, 32.45]], "species": ["Ti", "Ti", "Ti", "Al", "Al", "Al", "Ti", "Ti", "F", "F", "F", "F", "F", "F", "F", "F", "C", "C", "C", "C", "C", "C", "C", "C", "C", "C", "C", "C", "C", "C", "C", "C", "C", "C", "C", "C", "C", "C", "C", "C", "C", "C", "C", "C", "C", "C", "C", "C", "C", "C", "C", "C", "C", "C", "C", "C", "C", "C", "C", "C", "C", "C", "C", "C", "C", "C", "C", "C", "C", "C", "C", "C", "C", "C", "C", "C", "C", "C", "C", "C", "C", "C", "C", "C", "C", "C", "C", "C", "C", "C", "C", "C", "C", "C", "C", "C", "C", "C", "C", "C", "C", "C", "C", "C", "C", "C", "C", "C", "C", "C", "C", "C", "C", "C", "C", "C", "C", "C", "C", "C", "F", "F", "F", "F", "F", "F", "F", "F", "Ti", "Ti", "Al", "Al", "Al", "Ti", "Ti", "Ti", "Al", "Al", "Al", "Ti", "Ti", "Ti", "Al", "Al", "Al"], "cartesian_positions_angstrom": [[4.026, 2.423, -12.862], [2.399, 4.892, -12.834], [0.715, 0.111, -12.782], [3.228, 0.135, -11.529], [1.533, 2.522, -11.653], [4.904, 4.796, -11.437], [4.152, 2.376, -10.12], [2.392, 4.928, -10.185], [2.532, 6.646, -8.174], [2.412, 3.047, -9.559], [0.028, 3.099, -8.218], [3.737, 1.296, -8.204], [5.02, 6.642, -8.164], [1.317, 4.726, -8.087], [3.706, 4.713, -8.066], [1.299, 1.274, -8.108], [2.517, 6.177, -6.875], [-0.006, 6.158, -6.891], [3.73, 1.886, -6.873], [1.304, 1.87, -6.871], [5.037, 2.641, -6.878], [2.52, 2.702, -6.817], [3.758, 5.335, -6.843], [1.271, 5.338, -6.846], [2.514, 0.021, -5.692], [3.776, 0.878, -5.713], [1.254, 0.882, -5.693], [-0.001, 3.581, -5.678], [-0.0, 0.006, -5.693], [1.268, 4.431, -5.645], [3.769, 4.431, -5.64], [2.522, 3.555, -5.632], [1.259, 1.782, -4.409], [3.774, 1.78, -4.412], [-0.001, 2.662, -4.412], [1.257, 5.346, -4.403], [3.78, 5.346, -4.399], [5.035, 6.232, -4.411], [2.519, 6.231, -4.412], [2.516, 2.673, -4.384], [0.0, 0.0, -3.147], [3.777, 4.451, -3.147], [0.0, 3.561, -3.147], [3.777, 0.89, -3.147], [2.518, 0.0, -3.147], [1.259, 4.451, -3.147], [2.518, 3.561, -3.147], [1.259, 0.89, -3.147], [1.259, 1.78, -1.888], [0.0, 6.231, -1.888], [1.259, 5.341, -1.888], [0.0, 2.67, -1.888], [3.777, 1.78, -1.888], [2.518, 6.231, -1.888], [3.777, 5.341, -1.888], [2.518, 2.67, -1.888], [2.518, 3.561, -0.629], [1.259, 0.89, -0.629], [2.518, 0.0, -0.629], [1.259, 4.451, -0.629], [0.0, 3.561, -0.629], [3.777, 0.89, -0.629], [0.0, 0.0, -0.629], [3.777, 4.451, -0.629], [3.777, 5.341, 0.629], [2.518, 2.67, 0.629], [3.777, 1.78, 0.629], [2.518, 6.231, 0.629], [1.259, 5.341, 0.629], [0.0, 2.67, 0.629], [1.259, 1.78, 0.629], [0.0, 6.231, 0.629], [0.0, 0.0, 1.888], [3.777, 4.451, 1.888], [0.0, 3.561, 1.888], [3.777, 0.89, 1.888], [2.518, 0.0, 1.888], [1.259, 4.451, 1.888], [2.518, 3.561, 1.888], [1.259, 0.89, 1.888], [1.259, 1.78, 3.147], [0.0, 6.231, 3.147], [1.259, 5.341, 3.147], [0.0, 2.67, 3.147], [3.777, 1.78, 3.147], [2.518, 6.231, 3.147], [3.777, 5.341, 3.147], [2.518, 2.67, 3.147], [2.519, 0.001, 4.402], [-0.0, -0.0, 4.402], [1.259, 0.891, 4.41], [2.515, 3.561, 4.414], [3.776, 4.446, 4.411], [3.777, 0.896, 4.392], [0.003, 3.561, 4.412], [1.26, 4.449, 4.411], [5.036, 6.226, 5.66], [2.52, 2.672, 5.676], [2.517, 6.226, 5.657], [1.26, 1.788, 5.672], [-0.0, 2.671, 5.67], [1.26, 5.34, 5.669], [3.778, 1.777, 5.637], [3.776, 5.337, 5.668], [3.774, 0.89, 6.89], [2.526, 0.017, 6.897], [1.259, 4.447, 6.952], [1.26, 0.87, 6.932], [0.002, 3.568, 6.956], [3.779, 4.432, 6.95], [5.027, 0.016, 6.903], [2.518, 3.573, 6.975], [3.776, 1.74, 8.076], [2.537, 6.235, 8.1], [1.26, 1.802, 8.133], [1.262, 5.415, 8.149], [3.777, 5.392, 8.123], [5.02, 6.231, 8.108], [-0.045, 2.575, 8.13], [2.569, 2.559, 8.133], [3.907, 1.369, 10.911], [1.264, 4.923, 9.414], [1.236, 1.32, 9.452], [5.004, 3.138, 9.391], [2.591, 6.842, 9.342], [3.764, 4.91, 9.422], [-0.068, 6.828, 9.353], [2.563, 3.116, 9.473], [2.102, 2.032, 11.392], [3.808, 6.525, 11.398], [4.612, 1.836, 12.821], [1.264, 6.706, 12.661], [2.891, 4.272, 12.763], [0.375, 4.272, 13.983], [2.096, 1.961, 14.08], [3.74, 6.613, 14.05], [2.907, 4.285, 15.453], [4.6, 1.931, 15.492], [1.228, 6.662, 15.409], [3.745, 6.674, 16.814], [0.396, 4.296, 16.828], [2.081, 1.921, 16.854], [2.913, 4.317, 18.219], [4.599, 1.936, 18.254], [1.225, 6.665, 18.163]]}}, {"contact_face": "(201)", "contact_strains_percent": [5.5, -5.5], "area_angstrom2": 35.9, "formula": "C96Al14F16Ti16", "electron_barrier_eV": 0.82, "hole_barrier_eV": 4.48, "interface_energy_J_per_m2": -3.31, "rough_electron_barriers_at_the_semiconductors_upper_and_lower_faces_from_the_field_in_its_middle_eV": [1.76, -0.12], "k_mesh": [6, 4, 1], "largest_force_eV_per_angstrom": 0.27, "relaxation_settled": true, "thickest_mixed_layer_angstrom": 0.0, "contact_atoms": 30, "contact_atoms_over_3.6_angstrom_from_the_semiconductors": 28, "structure_from_the_learned_potential": {"lattice_angstrom": [[-5.035, 0.0, 0.0], [-2.518, -7.121, 0.0], [-0.127, -1.2, 32.774]], "species": ["Al", "Al", "Ti", "Ti", "Al", "Al", "Ti", "Ti", "F", "F", "F", "F", "F", "F", "F", "F", "C", "C", "C", "C", "C", "C", "C", "C", "C", "C", "C", "C", "C", "C", "C", "C", "C", "C", "C", "C", "C", "C", "C", "C", "C", "C", "C", "C", "C", "C", "C", "C", "C", "C", "C", "C", "C", "C", "C", "C", "C", "C", "C", "C", "C", "C", "C", "C", "C", "C", "C", "C", "C", "C", "C", "C", "C", "C", "C", "C", "C", "C", "C", "C", "C", "C", "C", "C", "C", "C", "C", "C", "C", "C", "C", "C", "C", "C", "C", "C", "C", "C", "C", "C", "C", "C", "C", "C", "C", "C", "C", "C", "C", "C", "C", "C", "F", "F", "F", "F", "F", "F", "F", "F", "Ti", "Ti", "Al", "Al", "Ti", "Ti", "Al", "Al", "Ti", "Ti", "Al", "Al", "Ti", "Ti", "Al", "Al", "Ti", "Ti", "Al", "Al", "Ti", "Ti"], "cartesian_positions_angstrom": [[-4.7, -0.965, -12.755], [-5.96, -4.514, -12.752], [-4.776, -7.031, -11.898], [-3.54, -3.455, -11.843], [-2.386, -5.962, -11.059], [-1.095, -2.426, -10.997], [-3.708, -1.22, -10.042], [-4.99, -5.026, -10.046], [-5.027, -0.419, -8.159], [-2.517, -0.441, -8.169], [-3.795, -5.827, -8.146], [-3.784, -2.281, -8.135], [-6.275, -5.827, -8.133], [-5.04, -3.975, -8.15], [-2.522, -3.976, -8.136], [-1.254, -2.272, -8.106], [-1.258, -1.75, -6.852], [-2.518, -4.484, -6.865], [-5.034, -0.927, -6.864], [-6.292, -5.309, -6.848], [-3.776, -5.312, -6.855], [-2.519, -0.928, -6.863], [-3.776, -1.75, -6.845], [-5.034, -4.49, -6.851], [-3.777, -6.254, -5.67], [-1.256, -2.686, -5.658], [-6.295, -6.249, -5.666], [-2.52, -7.108, -5.678], [-5.038, -7.106, -5.678], [-3.774, -2.693, -5.663], [-2.514, -3.549, -5.666], [-5.033, -3.544, -5.669], [-3.775, -5.341, -4.41], [-1.256, -1.773, -4.403], [-5.038, -4.458, -4.406], [-5.032, -0.89, -4.409], [-2.519, -0.891, -4.406], [-6.295, -5.342, -4.402], [-2.516, -4.455, -4.408], [-3.776, -1.777, -4.404], [-5.036, -3.561, -3.147], [-6.294, -6.231, -3.147], [-2.518, -3.561, -3.147], [-3.777, -6.231, -3.147], [-2.518, 0.0, -3.147], [-3.777, -2.67, -3.147], [0.0, 0.0, -3.147], [-1.259, -2.67, -3.147], [-3.777, -1.78, -1.888], [-5.036, -4.451, -1.888], [-1.259, -1.78, -1.888], [-2.518, -4.451, -1.888], [-3.777, -5.341, -1.888], [-2.518, -0.89, -1.888], [-6.294, -5.341, -1.888], [-5.036, -0.89, -1.888], [-2.518, 0.0, -0.629], [-3.777, -2.67, -0.629], [0.0, 0.0, -0.629], [-1.259, -2.67, -0.629], [-2.518, -3.561, -0.629], [-3.777, -6.231, -0.629], [-5.036, -3.561, -0.629], [-6.294, -6.231, -0.629], [-3.777, -5.341, 0.629], [-2.518, -0.89, 0.629], [-6.294, -5.341, 0.629], [-5.036, -0.89, 0.629], [-1.259, -1.78, 0.629], [-2.518, -4.451, 0.629], [-3.777, -1.78, 0.629], [-5.036, -4.451, 0.629], [-2.518, -3.561, 1.888], [-3.777, -6.231, 1.888], [-5.036, -3.561, 1.888], [-6.294, -6.231, 1.888], [0.0, 0.0, 1.888], [-1.259, -2.67, 1.888], [-2.518, 0.0, 1.888], [-3.777, -2.67, 1.888], [-1.259, -1.78, 3.147], [-2.518, -4.451, 3.147], [-3.777, -1.78, 3.147], [-5.036, -4.451, 3.147], [-6.294, -5.341, 3.147], [-5.036, -0.89, 3.147], [-3.777, -5.341, 3.147], [-2.518, -0.89, 3.147], [-1.265, -2.676, 4.403], [-5.042, -3.56, 4.408], [-5.04, -7.118, 4.406], [-3.78, -2.676, 4.411], [-3.78, -6.237, 4.407], [-6.297, -6.232, 4.404], [-2.52, -3.561, 4.408], [-2.517, -7.12, 4.406], [-1.264, -1.769, 5.669], [-6.301, -5.328, 5.67], [-3.778, -1.764, 5.675], [-5.043, -4.465, 5.669], [-3.784, -5.326, 5.671], [-2.523, -4.474, 5.668], [-2.521, -0.911, 5.668], [-5.037, -0.91, 5.672], [-3.783, -6.266, 6.85], [-1.264, -2.704, 6.851], [-2.524, -3.524, 6.845], [-2.525, -7.088, 6.861], [-3.779, -2.706, 6.858], [-6.303, -6.264, 6.86], [-5.044, -7.086, 6.854], [-5.042, -3.526, 6.862], [-1.277, -2.178, 8.139], [-3.772, -5.738, 8.138], [-5.039, -4.026, 8.138], [-6.307, -5.722, 8.103], [-2.53, -4.034, 8.152], [-3.761, -2.186, 8.153], [-5.051, -0.47, 8.163], [-2.53, -0.446, 8.172], [-3.851, -6.798, 10.043], [-2.56, -2.988, 10.047], [-6.46, -5.589, 10.995], [-5.167, -2.053, 11.058], [-4.013, -4.563, 11.84], [-2.774, -0.986, 11.897], [-1.591, -3.501, 12.751], [-2.851, -7.05, 12.754], [-4.185, -2.453, 13.711], [-5.445, -5.991, 13.696], [-1.761, -1.383, 14.58], [-3.024, -4.943, 14.573], [-5.64, -3.886, 15.489], [-4.378, -0.323, 15.487], [-3.207, -2.829, 16.388], [-4.466, -6.39, 16.382], [-2.029, -5.335, 17.277], [-0.772, -1.777, 17.279], [-4.65, -4.275, 18.198], [-3.395, -0.714, 18.191], [-3.486, -6.767, 19.057], [-2.226, -3.229, 19.072]]}, "structure_relaxed_in_r2scan": {"lattice_angstrom": [[-5.035, 0.0, 0.0], [-2.518, -7.121, 0.0], [-0.265, -0.985, 33.596]], "species": ["Al", "Al", "Ti", "Ti", "Al", "Al", "Ti", "Ti", "F", "F", "F", "F", "F", "F", "F", "F", "C", "C", "C", "C", "C", "C", "C", "C", "C", "C", "C", "C", "C", "C", "C", "C", "C", "C", "C", "C", "C", "C", "C", "C", "C", "C", "C", "C", "C", "C", "C", "C", "C", "C", "C", "C", "C", "C", "C", "C", "C", "C", "C", "C", "C", "C", "C", "C", "C", "C", "C", "C", "C", "C", "C", "C", "C", "C", "C", "C", "C", "C", "C", "C", "C", "C", "C", "C", "C", "C", "C", "C", "C", "C", "C", "C", "C", "C", "C", "C", "C", "C", "C", "C", "C", "C", "C", "C", "C", "C", "C", "C", "C", "C", "C", "C", "F", "F", "F", "F", "F", "F", "F", "F", "Ti", "Ti", "Al", "Al", "Ti", "Ti", "Al", "Al", "Ti", "Ti", "Al", "Al", "Ti", "Ti", "Al", "Al", "Ti", "Ti", "Al", "Al", "Ti", "Ti"], "cartesian_positions_angstrom": [[-4.627, -0.872, -13.385], [-5.884, -4.432, -13.386], [-4.703, -6.934, -12.483], [-3.444, -3.376, -12.482], [-2.283, -5.877, -11.581], [-1.036, -2.314, -11.576], [-3.668, -1.225, -10.781], [-4.913, -4.767, -10.788], [-5.046, -0.466, -8.146], [-2.506, -0.459, -8.152], [-3.781, -5.88, -8.079], [-3.785, -2.311, -8.088], [-6.301, -5.868, -8.074], [-5.03, -4.017, -8.164], [-2.512, -4.025, -8.139], [-1.25, -2.317, -8.07], [-1.259, -1.759, -6.85], [-2.518, -4.486, -6.868], [-5.036, -0.925, -6.868], [-6.294, -5.315, -6.847], [-3.778, -5.319, -6.852], [-2.517, -0.926, -6.872], [-3.776, -1.756, -6.851], [-5.035, -4.485, -6.873], [-3.777, -6.244, -5.659], [-1.26, -2.681, -5.657], [-6.293, -6.241, -5.657], [-2.516, -7.107, -5.67], [-5.036, -7.108, -5.672], [-3.776, -2.682, -5.66], [-2.518, -3.548, -5.669], [-5.036, -3.546, -5.674], [-3.776, -5.341, -4.404], [-1.259, -1.782, -4.403], [-5.035, -4.453, -4.408], [-5.036, -0.892, -4.407], [-2.517, -0.892, -4.408], [-6.294, -5.341, -4.402], [-2.518, -4.452, -4.407], [-3.777, -1.78, -4.404], [-5.036, -3.561, -3.147], [-6.294, -6.231, -3.147], [-2.518, -3.561, -3.147], [-3.777, -6.231, -3.147], [-2.518, 0.0, -3.147], [-3.777, -2.67, -3.147], [0.0, 0.0, -3.147], [-1.259, -2.67, -3.147], [-3.777, -1.78, -1.888], [-5.036, -4.451, -1.888], [-1.259, -1.78, -1.888], [-2.518, -4.451, -1.888], [-3.777, -5.341, -1.888], [-2.518, -0.89, -1.888], [-6.294, -5.341, -1.888], [-5.036, -0.89, -1.888], [-2.518, 0.0, -0.629], [-3.777, -2.67, -0.629], [0.0, 0.0, -0.629], [-1.259, -2.67, -0.629], [-2.518, -3.561, -0.629], [-3.777, -6.231, -0.629], [-5.036, -3.561, -0.629], [-6.294, -6.231, -0.629], [-3.777, -5.341, 0.629], [-2.518, -0.89, 0.629], [-6.294, -5.341, 0.629], [-5.036, -0.89, 0.629], [-1.259, -1.78, 0.629], [-2.518, -4.451, 0.629], [-3.777, -1.78, 0.629], [-5.036, -4.451, 0.629], [-2.518, -3.561, 1.888], [-3.777, -6.231, 1.888], [-5.036, -3.561, 1.888], [-6.294, -6.231, 1.888], [0.0, 0.0, 1.888], [-1.259, -2.67, 1.888], [-2.518, 0.0, 1.888], [-3.777, -2.67, 1.888], [-1.259, -1.78, 3.147], [-2.518, -4.451, 3.147], [-3.777, -1.78, 3.147], [-5.036, -4.451, 3.147], [-6.294, -5.341, 3.147], [-5.036, -0.89, 3.147], [-3.777, -5.341, 3.147], [-2.518, -0.89, 3.147], [-1.265, -2.67, 4.412], [-5.036, -3.553, 4.414], [-5.036, -7.126, 4.411], [-3.772, -2.669, 4.413], [-3.78, -6.237, 4.4], [-6.291, -6.236, 4.4], [-2.519, -3.565, 4.38], [-2.518, -7.125, 4.404], [-1.264, -1.774, 5.705], [-6.301, -5.325, 5.638], [-3.773, -1.772, 5.709], [-5.036, -4.467, 5.672], [-3.771, -5.324, 5.639], [-2.518, -4.454, 5.632], [-2.518, -0.898, 5.703], [-5.036, -0.909, 5.675], [-3.758, -6.229, 6.843], [-1.312, -2.781, 6.872], [-2.519, -3.608, 6.815], [-2.518, -7.08, 6.844], [-3.724, -2.78, 6.877], [-6.316, -6.222, 6.852], [-5.036, -7.036, 6.887], [-5.036, -3.547, 6.897], [-1.327, -2.237, 8.183], [-3.679, -5.638, 8.083], [-5.037, -4.017, 8.173], [-6.4, -5.63, 8.067], [-2.725, -4.74, 10.131], [-3.704, -2.233, 8.195], [-5.038, -0.499, 8.103], [-2.515, -0.369, 8.199], [-3.814, -6.627, 10.26], [-2.482, -2.619, 10.178], [-6.245, -5.462, 11.199], [-5.117, -1.812, 11.195], [-3.984, -4.281, 11.963], [-2.739, -0.75, 12.062], [-1.556, -3.256, 12.907], [-2.818, -6.795, 12.933], [-4.175, -2.206, 13.884], [-5.412, -5.733, 13.875], [-1.777, -1.114, 14.776], [-3.033, -4.668, 14.755], [-5.692, -3.598, 15.658], [-4.42, -0.027, 15.647], [-3.239, -2.551, 16.578], [-4.493, -6.107, 16.572], [-2.048, -5.062, 17.487], [-0.797, -1.499, 17.481], [-4.699, -3.982, 18.379], [-3.439, -0.424, 18.378], [-3.562, -6.467, 19.269], [-2.312, -2.906, 19.273]]}}], "notes_on_the_results": {"notes": ["in cells 1 and 2 some or most of the terminating atoms have left the carbon, so the face is no longer as it's named", "in each cell the relaxation counts as settled only because its last two steps gained under 0.03 eV, so its energy could fall further", "at electron barriers under 0.36 eV the Fermi level is inside r²SCAN's own conduction band, whose electrons may hold the barrier up", "the search could add or remove atoms at the chemical potentials given, as if from a reservoir, and the interface energy includes what that gained; had the two crystals been their only source, with pure elements left over, the same cells would give −3.61 J/m², or less if those elements reacted in turn"]}, "run_times": ["structure search with the learned potential PET-MAD, 3 runs (142 to 182 atoms): 1,142 to 1,512 s each on 16 vCPUs (AMD EPYC).", "r²SCAN relaxation in our DFT code, 2 runs (142 to 145 atoms): 310 to 623 s each on 16 vCPUs (AMD EPYC, Intel Xeon).", "r²SCAN relaxation of a contact's cell in our DFT code, 4 runs (142 to 145 atoms): 191 to 481 s each on 16 vCPUs (AMD EPYC, Intel Xeon).", "r²SCAN single point of a contact's cell in our DFT code, 2 runs (142 to 145 atoms): 53 to 210 s each on 16 vCPUs (AMD EPYC, Intel Xeon).", "r²SCAN single point of the bulk semiconductor in our DFT code (2 atoms): 3 s on 16 vCPUs (AMD EPYC).", "r²SCAN single points of the bulk references in our DFT code, 5 runs (1 to 2 atoms): 3 to 10 s each on 8 vCPUs (AMD EPYC, Intel Xeon)."]}